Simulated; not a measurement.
{"formula": "Nb3Sn", "space_group": "Pm-3n", "property": "relaxed structure and ground state", "method": {"name": "AM05", "program": "VASP 6.6.1", "in_general": "The crystal is relaxed with density functional theory in VASP, a plane-wave PAW code, using AM05, a GGA functional, with spin. DFT starts from a learned potential's guess (PET-MAD or PET-OMat) where that lies near the starting structure, and from the starting structure too where the guess goes far. A few collinear magnetic orders are tried wherever a moment survives, and the relaxation keeps the starting symmetry unless such an order lowers it. All this is at 0 K, for perfectly ordered crystals, without zero-point energy, spin–orbit coupling, a Hubbard U or long-range dispersion forces. VASP gives the energies, forces and stresses, and our own optimiser moves the atoms and the cell, with the stress corrected for the finite cutoff."}, "structure": {"cell": {"a": 5.251}, "sites": [["Nb", "6c", 0.25, 0, 0.5], ["Sn", "2a", 0, 0, 0]], "relaxed_in": "AM05", "starting_structure": "a measured one from the Crystallography Open Database", "before_relaxation": {"space_group": "Pm-3n", "cell": {"a": 5.289}, "sites": [["Nb", "6c", 0.25, 0, 0.5], ["Sn", "2a", 0, 0, 0]]}}, "values": {"volume_Å3_per_atom": 18.1, "density_g_per_cm3": 9.11, "formation_energy_eV_per_atom": -0.228, "band_gap_eV": 0.0, "magnetic_order": "none"}, "measured": ["Measured at an unlisted temperature: a = 5.289 Å (Transactions of the Metallurgical Society of AIME 230, 1494, 1964; COD 1523423). The relaxed volume is 2.1% smaller."], "notes_on_the_results": {"notes": ["Relaxed Nb₃Sn: space group Pm-3n, 8 atoms in the primitive cell, 18.10 Å³ per atom, 9.11 g/cm³", "Neighbours: Nb has 10 Nb (2 at 2.63 and 8 at 3.22 Å) and 4 Sn at 2.94 Å. Sn has 12 Nb at 2.94 Å [icosahedron].", "Formation energy: −0.228 eV per atom, from bcc Nb (space group Im-3m) and grey Sn (space group Fd-3m).", "Magnetism: no moments. No lower state came from starting with parallel or opposed spins.", "Band gap (AM05): none, so it is a metal. The density of states at the Fermi level, averaged over about 0.1 eV, is 1.87 per eV per atom."]}, "run_times": {"this_calculation": ["The learned potential PET-MAD, first guess at the structure, which DFT may not use (8 atoms): 15 s on 4 vCPUs (AMD EPYC).", "VASP, AM05 single point, 6 runs (8 atoms): from 26 s (256 k-points, light settings) to 2.3 min (256 k-points, spin-polarised, light settings) on 16 vCPUs, summing to 7.6 min.", "VASP, AM05 single point, 3 runs (16 atoms, 128 k-points, spin-polarised, light settings): 2.5 to 4.3 min each on 32 vCPUs, summing to 11 min.", "The learned potential PET-OMat, finite-difference Hessian to precondition DFT's relaxation (8 atoms): 11 s on 4 vCPUs (AMD EPYC).", "VASP, AM05 relaxation (8 atoms, 128 k-points, 4 steps): 92 s on 16 vCPUs (Intel Xeon).", "VASP, AM05 single point with band energies (8 atoms, 500 k-points, bands at 48 k-points): 2.0 min on 16 vCPUs (AMD EPYC).", "Together these used 8.6 vCPU-hours."]}}